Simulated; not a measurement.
{"material": "amorphous Al₀.₆Mg₀.₄O₁.₃ on 4H-SiC", "family": "amorphous insulators on GaN and silicon carbide", "design": {"channel": "4H-SiC", "host": "Al", "guest": "Mg", "share": 0.4, "nitrogen": 0}, "what": "one periodic stack of amorphous Al₀.₆Mg₀.₄O₁.₃ and 4H-SiC(0001), with two interfaces", "formula": "Al30Mg20C120H24O77Si120", "method": "Quenched from the melt with the learned potential PET-MAD, and partly relaxed in r²SCAN with the channel's inner planes held. The barriers use this stack's line-up, HSE06 edges for the channel, and dielectric-dependent PBE0 edges for the vibrating glass. The channel is two mirrored halves, whose backs are capped with hydrogen and face each other across a gap.", "check_against_measurements": {"summary": "Barriers for holes were compared with 18 photoemission values from three groups, mostly of simple oxides on GaN. A change of insulator within one group's values was 0.63 eV off, against 1.03 eV for predicting no change, but among the metal oxides alone it was hardly better than predicting no change. Barriers for electrons failed the same check (1.6 eV off, no better than no change), and oxynitrides, the interface's own dipole and the other properties are unchecked.", "properties": {"barrier for holes": {"bar": "missed, with an error in a change of 0.63 eV, where 0.5 was allowed and predicting no change gives 1.03", "least_change_taken_as_resolved": "0.65 eV"}}, "failed": {"barrier for electrons": "an error in a change of 1.63 eV, against a bar of 0.50 and 1.60 for predicting no change"}}, "known_limit": "Against 12 measured cases on GaN and SiC, ten of this method's conduction edges were within about 0.8 eV, as often high as low. MgO's was about 3 eV too low, and that of an oxide of Al and Ti 1.5 eV too high. So a change in the barrier for electrons between insulators was no better than predicting none.", "caveats": ["By our own rule, a cell is partly crystallised if its cations' strongest Bragg peak is over half a perfect crystal's. Glassy ones have 0.15 to 0.4 of it, and some lie between.", "The hybrid's gaps of these glasses can miss those of real films by about 2 eV either way. Silica's is 9.9 eV against a measured 8.9 (Afanas'ev and Stesmans, 2000), and MgO's barriers on GaN are 2.3 eV for holes and 0.1 for electrons, against a measured 1.2 and 2.8 (Supardan and colleagues, 2019)."], "against_photoemission": "This very pair wasn't compared. In the check's Al₂O₃ on 4H-SiC, the insulator's conduction edge over the channel's valence edge is 0.82 eV below one group's measured value, and the barrier for holes is 0.71 eV above one group's measured value. This design may miss by another amount.", "quench_ps": 13.8, "partly_crystallised": false, "strongest_bragg_peak_of_the_cations": 0.445, "barriers_ev": {"electrons": 0.64, "holes": 3.073}, "r2scan_gap_at_one_k_point_ev": 2.911, "largest_force_left_ev_angstrom": 0.11, "structure_from_learned_potential": {"lattice_angstrom": [[9.228, 5.328, 0.0], [-9.228, 5.328, 0.0], [0.0, 0.0, 44.433]], "sites_fractional": [["Si", 0.0011, 0.4946, 0.6149], ["Si", 0.1616, 0.8265, 0.6166], ["Si", 0.9952, 0.9973, 0.6192], ["Si", 0.1643, 0.3307, 0.6176], ["Si", 0.3305, 0.6621, 0.6167], ["Si", 0.3311, 0.1664, 0.6172], ["Si", 0.5005, 0.4977, 0.6172], ["Si", 0.664, 0.8285, 0.6176], ["Si", 0.4953, 0.9953, 0.6166], ["Si", 0.6641, 0.3301, 0.6159], ["Si", 0.8355, 0.6642, 0.6174], ["Si", 0.8292, 0.1642, 0.6164], ["C", 0.1659, 0.6643, 0.6018], ["C", 0.3287, 0.9963, 0.6035], ["C", 0.1621, 0.1631, 0.6036], ["C", 0.3324, 0.4966, 0.603], ["C", 0.4975, 0.8297, 0.6031], ["C", 0.4984, 0.3311, 0.6025], ["C", 0.6681, 0.6638, 0.6031], ["C", 0.8309, 0.9975, 0.6038], ["C", 0.6627, 0.1628, 0.6022], ["C", 0.8331, 0.4972, 0.6028], ["C", 0.9982, 0.8327, 0.6034], ["C", 0.9979, 0.3279, 0.6022], ["Si", 0.1669, 0.6667, 0.5597], ["Si", 0.3323, 0.9993, 0.5604], ["Si", 0.1654, 0.1659, 0.5606], ["Si", 0.3332, 0.4993, 0.5603], ["Si", 0.4996, 0.8326, 0.5603], ["Si", 0.4995, 0.333, 0.5601], ["Si", 0.6671, 0.6662, 0.5604], ["Si", 0.8333, 0.9996, 0.5606], ["Si", 0.6659, 0.1659, 0.5598], ["Si", 0.8331, 0.4997, 0.56], ["Si", 0.9995, 0.8337, 0.5604], ["Si", 0.9997, 0.3321, 0.5598], ["C", 0.1667, 0.5, 0.546], ["C", 0.3333, 0.8333, 0.546], ["C", 0.1667, 1.0, 0.546], ["C", 0.3333, 0.3333, 0.546], ["C", 0.5, 0.6667, 0.546], ["C", 0.5, 0.1667, 0.546], ["C", 0.6667, 0.5, 0.546], ["C", 0.8333, 0.8333, 0.546], ["C", 0.6667, 1.0, 0.546], ["C", 0.8333, 0.3333, 0.546], ["C", 0.0, 0.6667, 0.546], ["C", 0.0, 0.1667, 0.546], ["Si", 0.1667, 0.5, 0.5034], ["Si", 0.3333, 0.8333, 0.5034], ["Si", 0.1667, 1.0, 0.5034], ["Si", 0.3333, 0.3333, 0.5034], ["Si", 0.5, 0.6667, 0.5034], ["Si", 0.5, 0.1667, 0.5034], ["Si", 0.6667, 0.5, 0.5034], ["Si", 0.8333, 0.8333, 0.5034], ["Si", 0.6667, 1.0, 0.5034], ["Si", 0.8333, 0.3333, 0.5034], ["Si", 0.0, 0.6667, 0.5034], ["Si", 0.0, 0.1667, 0.5034], ["C", 0.1667, 0.6667, 0.4892], ["C", 0.3333, 0.0, 0.4892], ["C", 0.1667, 0.1667, 0.4892], ["C", 0.3333, 0.5, 0.4892], ["C", 0.5, 0.8333, 0.4892], ["C", 0.5, 0.3333, 0.4892], ["C", 0.6667, 0.6667, 0.4892], ["C", 0.8333, 0.0, 0.4892], ["C", 0.6667, 0.1667, 0.4892], ["C", 0.8333, 0.5, 0.4892], ["C", 0.0, 0.8333, 0.4892], ["C", 0.0, 0.3333, 0.4892], ["Si", 0.1667, 0.6667, 0.4467], ["Si", 0.3333, 0.0, 0.4467], ["Si", 0.1667, 0.1667, 0.4467], ["Si", 0.3333, 0.5, 0.4467], ["Si", 0.5, 0.8333, 0.4467], ["Si", 0.5, 0.3333, 0.4467], ["Si", 0.6667, 0.6667, 0.4467], ["Si", 0.8333, 0.0, 0.4467], ["Si", 0.6667, 0.1667, 0.4467], ["Si", 0.8333, 0.5, 0.4467], ["Si", 0.0, 0.8333, 0.4467], ["Si", 0.0, 0.3333, 0.4467], ["C", 1.0, 0.5, 0.4327], ["C", 0.1667, 0.8333, 0.4327], ["C", 0.0, 0.0, 0.4327], ["C", 0.1667, 0.3333, 0.4327], ["C", 0.3333, 0.6667, 0.4327], ["C", 0.3333, 0.1667, 0.4327], ["C", 0.5, 0.5, 0.4327], ["C", 0.6667, 0.8333, 0.4327], ["C", 0.5, 1.0, 0.4327], ["C", 0.6667, 0.3333, 0.4327], ["C", 0.8333, 0.6667, 0.4327], ["C", 0.8333, 0.1667, 0.4327], ["Si", 1.0, 0.5, 0.3901], ["Si", 0.1667, 0.8333, 0.3901], ["Si", 0.0, 0.0, 0.3901], ["Si", 0.1667, 0.3333, 0.3901], ["Si", 0.3333, 0.6667, 0.3901], ["Si", 0.3333, 0.1667, 0.3901], ["Si", 0.5, 0.5, 0.3901], ["Si", 0.6667, 0.8333, 0.3901], ["Si", 0.5, 1.0, 0.3901], ["Si", 0.6667, 0.3333, 0.3901], ["Si", 0.8333, 0.6667, 0.3901], ["Si", 0.8333, 0.1667, 0.3901], ["C", 0.1667, 0.6667, 0.3759], ["C", 0.3333, 0.0, 0.3759], ["C", 0.1667, 0.1667, 0.3759], ["C", 0.3333, 0.5, 0.3759], ["C", 0.5, 0.8333, 0.3759], ["C", 0.5, 0.3333, 0.3759], ["C", 0.6667, 0.6667, 0.3759], ["C", 0.8333, 0.0, 0.3759], ["C", 0.6667, 0.1667, 0.3759], ["C", 0.8333, 0.5, 0.3759], ["C", 0.0, 0.8333, 0.3759], ["C", 0.0, 0.3333, 0.3759], ["H", 0.1667, 0.6667, 0.3518], ["H", 0.3333, 0.0, 0.3518], ["H", 0.1667, 0.1667, 0.3518], ["H", 0.3333, 0.5, 0.3518], ["H", 0.5, 0.8333, 0.3518], ["H", 0.5, 0.3333, 0.3518], ["H", 0.6667, 0.6667, 0.3518], ["H", 0.8333, 0.0, 0.3518], ["H", 0.6667, 0.1667, 0.3518], ["H", 0.8333, 0.5, 0.3518], ["H", 0.0, 0.8333, 0.3518], ["H", 0.0, 0.3333, 0.3518], ["Si", 0.0036, 0.5062, 0.9994], ["Si", 0.1649, 0.8348, 0.9992], ["Si", 0.0043, 0.0054, 0.0005], ["Si", 0.169, 0.3374, 0.0016], ["Si", 0.3338, 0.6745, 0.002], ["Si", 0.3305, 0.1704, 0.0002], ["Si", 0.5066, 0.5085, 0.0], ["Si", 0.6677, 0.8397, 0.9995], ["Si", 0.5088, 0.0119, 0.9984], ["Si", 0.6691, 0.3393, 0.001], ["Si", 0.8381, 0.6791, 0.9979], ["Si", 0.8349, 0.1769, 0.0002], ["C", 0.1667, 0.6718, 0.0149], ["C", 0.3353, 0.0032, 0.0119], ["C", 0.1673, 0.1707, 0.0154], ["C", 0.3378, 0.5067, 0.0139], ["C", 0.5029, 0.8417, 0.0138], ["C", 0.5001, 0.3382, 0.0138], ["C", 0.6707, 0.6739, 0.0136], ["C", 0.8354, 0.0061, 0.0127], ["C", 0.6684, 0.1731, 0.0152], ["C", 0.8366, 0.5088, 0.0125], ["C", 0.0026, 0.8385, 0.0142], ["C", 0.0032, 0.3401, 0.0145], ["Si", 0.1662, 0.6675, 0.057], ["Si", 0.3337, 0.0002, 0.0559], ["Si", 0.1665, 0.167, 0.0573], ["Si", 0.3343, 0.501, 0.0568], ["Si", 0.5008, 0.8354, 0.0566], ["Si", 0.4998, 0.3341, 0.0566], ["Si", 0.6677, 0.6679, 0.0565], ["Si", 0.8336, 0.0009, 0.0562], ["Si", 0.6666, 0.1673, 0.057], ["Si", 0.8342, 0.502, 0.056], ["Si", 0.0003, 0.8337, 0.0567], ["Si", 0.0002, 0.3345, 0.0568], ["C", 0.1667, 0.5, 0.0707], ["C", 0.3333, 0.8333, 0.0707], ["C", 0.1667, 1.0, 0.0707], ["C", 0.3333, 0.3333, 0.0707], ["C", 0.5, 0.6667, 0.0707], ["C", 0.5, 0.1667, 0.0707], ["C", 0.6667, 0.5, 0.0707], ["C", 0.8333, 0.8333, 0.0707], ["C", 0.6667, 1.0, 0.0707], ["C", 0.8333, 0.3333, 0.0707], ["C", 0.0, 0.6667, 0.0707], ["C", 0.0, 0.1667, 0.0707], ["Si", 0.1667, 0.5, 0.1133], ["Si", 0.3333, 0.8333, 0.1133], ["Si", 0.1667, 1.0, 0.1133], ["Si", 0.3333, 0.3333, 0.1133], ["Si", 0.5, 0.6667, 0.1133], ["Si", 0.5, 0.1667, 0.1133], ["Si", 0.6667, 0.5, 0.1133], ["Si", 0.8333, 0.8333, 0.1133], ["Si", 0.6667, 1.0, 0.1133], ["Si", 0.8333, 0.3333, 0.1133], ["Si", 0.0, 0.6667, 0.1133], ["Si", 0.0, 0.1667, 0.1133], ["C", 0.1667, 0.6667, 0.1275], ["C", 0.3333, 0.0, 0.1275], ["C", 0.1667, 0.1667, 0.1275], ["C", 0.3333, 0.5, 0.1275], ["C", 0.5, 0.8333, 0.1275], ["C", 0.5, 0.3333, 0.1275], ["C", 0.6667, 0.6667, 0.1275], ["C", 0.8333, 0.0, 0.1275], ["C", 0.6667, 0.1667, 0.1275], ["C", 0.8333, 0.5, 0.1275], ["C", 0.0, 0.8333, 0.1275], ["C", 0.0, 0.3333, 0.1275], ["Si", 0.1667, 0.6667, 0.17], ["Si", 0.3333, 0.0, 0.17], ["Si", 0.1667, 0.1667, 0.17], ["Si", 0.3333, 0.5, 0.17], ["Si", 0.5, 0.8333, 0.17], ["Si", 0.5, 0.3333, 0.17], ["Si", 0.6667, 0.6667, 0.17], ["Si", 0.8333, 0.0, 0.17], ["Si", 0.6667, 0.1667, 0.17], ["Si", 0.8333, 0.5, 0.17], ["Si", 0.0, 0.8333, 0.17], ["Si", 0.0, 0.3333, 0.17], ["C", 1.0, 0.5, 0.184], ["C", 0.1667, 0.8333, 0.184], ["C", 0.0, 0.0, 0.184], ["C", 0.1667, 0.3333, 0.184], ["C", 0.3333, 0.6667, 0.184], ["C", 0.3333, 0.1667, 0.184], ["C", 0.5, 0.5, 0.184], ["C", 0.6667, 0.8333, 0.184], ["C", 0.5, 1.0, 0.184], ["C", 0.6667, 0.3333, 0.184], ["C", 0.8333, 0.6667, 0.184], ["C", 0.8333, 0.1667, 0.184], ["Si", 1.0, 0.5, 0.2267], ["Si", 0.1667, 0.8333, 0.2267], ["Si", 0.0, 0.0, 0.2267], ["Si", 0.1667, 0.3333, 0.2267], ["Si", 0.3333, 0.6667, 0.2267], ["Si", 0.3333, 0.1667, 0.2267], ["Si", 0.5, 0.5, 0.2267], ["Si", 0.6667, 0.8333, 0.2267], ["Si", 0.5, 1.0, 0.2267], ["Si", 0.6667, 0.3333, 0.2267], ["Si", 0.8333, 0.6667, 0.2267], ["Si", 0.8333, 0.1667, 0.2267], ["C", 0.1667, 0.6667, 0.2409], ["C", 0.3333, 0.0, 0.2409], ["C", 0.1667, 0.1667, 0.2409], ["C", 0.3333, 0.5, 0.2409], ["C", 0.5, 0.8333, 0.2409], ["C", 0.5, 0.3333, 0.2409], ["C", 0.6667, 0.6667, 0.2409], ["C", 0.8333, 0.0, 0.2409], ["C", 0.6667, 0.1667, 0.2409], ["C", 0.8333, 0.5, 0.2409], ["C", 0.0, 0.8333, 0.2409], ["C", 0.0, 0.3333, 0.2409], ["H", 0.1667, 0.6667, 0.2649], ["H", 0.3333, 0.0, 0.2649], ["H", 0.1667, 0.1667, 0.2649], ["H", 0.3333, 0.5, 0.2649], ["H", 0.5, 0.8333, 0.2649], ["H", 0.5, 0.3333, 0.2649], ["H", 0.6667, 0.6667, 0.2649], ["H", 0.8333, 0.0, 0.2649], ["H", 0.6667, 0.1667, 0.2649], ["H", 0.8333, 0.5, 0.2649], ["H", 0.0, 0.8333, 0.2649], ["H", 0.0, 0.3333, 0.2649], ["Al", 0.2049, 0.6533, 0.7876], ["Al", 0.5634, 0.3956, 0.7951], ["O", 0.7031, 0.3624, 0.8076], ["O", 0.5075, 0.4976, 0.6541], ["O", 0.8005, 0.4869, 0.8738], ["O", 0.8849, 0.3847, 0.7574], ["O", 0.8692, 0.0485, 0.8693], ["O", 0.3665, 0.2789, 0.7988], ["O", 0.5358, 0.0283, 0.961], ["O", 0.7362, 0.8676, 0.814], ["Al", 0.7657, 0.7187, 0.8159], ["Al", 0.6812, 0.2033, 0.941], ["O", 0.4223, 0.4999, 0.7529], ["Mg", 0.4905, 0.3171, 0.9415], ["O", 0.649, 0.1397, 0.7071], ["O", 0.3197, 0.5006, 0.7013], ["Al", 0.6333, 0.686, 0.939], ["O", 0.3243, 0.6803, 0.9651], ["O", 0.6632, 0.3213, 0.6532], ["O", 0.8256, 0.7482, 0.8533], ["Mg", 0.3791, 0.6546, 0.7373], ["Al", 0.0169, 0.3566, 0.7836], ["O", 0.0275, 0.0071, 0.9637], ["O", 0.479, 0.3161, 0.8624], ["O", 0.2669, 0.9666, 0.706], ["O", 0.1596, 0.338, 0.6546], ["O", 0.5917, 0.5618, 0.8101], ["Al", 0.5736, 0.514, 0.7328], ["O", 0.1811, 0.5323, 0.9167], ["O", 0.6592, 0.8157, 0.6537], ["O", 0.341, 0.336, 0.9188], ["Al", 0.7046, 0.2036, 0.8159], ["O", 0.0188, 0.4986, 0.6515], ["O", 0.5368, 0.3664, 0.7086], ["O", 0.5039, 0.8227, 0.8684], ["O", 0.4984, 0.0035, 0.6538], ["O", 0.2911, 0.9772, 0.8612], ["Al", 0.842, 0.6624, 0.8854], ["O", 0.3845, 0.6929, 0.7933], ["O", 0.8532, 0.6592, 0.655], ["Mg", 0.4791, 0.8426, 0.9399], ["Mg", 0.0002, 0.344, 0.9358], ["O", 0.1705, 0.5358, 0.7547], ["O", 0.1059, 0.0094, 0.9122], ["O", 0.1747, 0.4093, 0.8114], ["O", 0.104, 0.2614, 0.7637], ["Mg", 0.9045, 0.0534, 0.8221], ["O", 0.68, 0.1849, 0.8571], ["O", 0.6518, 0.8303, 0.9624], ["Al", 0.195, 0.8247, 0.8847], ["O", 0.9041, 0.7196, 0.7934], ["O", 0.0166, 0.7439, 0.9045], ["O", 0.4503, 0.141, 0.7543], ["Al", 0.9982, 0.6276, 0.6739], ["O", 0.0073, 0.6619, 0.7504], ["Mg", 0.69, 0.4973, 0.6797], ["Mg", 0.2802, 0.1347, 0.8396], ["O", 0.8017, 0.9943, 0.7091], ["Mg", 0.1716, 0.0004, 0.673], ["Al", 0.0154, 0.8533, 0.9393], ["Al", 0.162, 0.3802, 0.8498], ["O", 0.1737, 0.332, 0.9648], ["O", 0.3302, 0.5041, 0.8674], ["Al", 0.8695, 0.5322, 0.7773], ["O", 0.5341, 0.036, 0.8095], ["O", 0.6602, 0.6554, 0.7063], ["O", 0.8441, 0.7125, 0.9609], ["Al", 0.2931, 0.0985, 0.7316], ["Mg", 0.3238, 0.4984, 0.9393], ["O", 0.323, 0.6541, 0.6538], ["Mg", 0.9916, 0.5281, 0.8502], ["Mg", 0.6926, 0.8233, 0.8705], ["O", 0.8139, 0.1676, 0.6536], ["O", 0.6598, 0.3314, 0.9644], ["Mg", 0.3258, 0.8363, 0.6847], ["O", 0.0229, 0.5422, 0.804], ["O", 0.4781, 0.8088, 0.7063], ["Al", 0.6525, 0.1615, 0.6686], ["Al", 0.1774, 0.1666, 0.7837], ["O", 0.0498, 0.3601, 0.7077], ["O", 0.9899, 0.9916, 0.6573], ["Mg", 0.9429, 0.1689, 0.6866], ["Al", 0.3376, 0.6666, 0.8872], ["Al", 0.4354, 0.9911, 0.7736], ["O", 0.1418, 0.8115, 0.9614], ["O", 0.3242, 0.1708, 0.6536], ["Al", 0.8419, 0.2031, 0.877], ["O", 0.1512, 0.0136, 0.7606], ["O", 0.4777, 0.6744, 0.9183], ["Al", 0.0116, 0.5142, 0.7273], ["O", 0.1859, 0.2292, 0.8645], ["O", 0.317, 0.175, 0.9635], ["Mg", 0.3845, 0.5085, 0.7973], ["O", 0.8126, 0.2489, 0.9118], ["O", 0.3036, 0.8074, 0.9142], ["O", 0.5206, 0.5192, 0.9619], ["O", 0.2491, 0.8419, 0.7814], ["Al", 0.1724, 0.4945, 0.6771], ["O", 0.6741, 0.4703, 0.7604], ["O", 0.8289, 0.2005, 0.9644], ["O", 0.1472, 0.8118, 0.6544], ["Al", 0.2018, 0.3604, 0.7299], ["Al", 0.173, 0.664, 0.9411], ["Mg", 0.5726, 0.8616, 0.7964], ["Al", 0.6324, 0.9713, 0.7201], ["Al", 0.6353, 0.3149, 0.8777], ["O", 0.2363, 0.2179, 0.7157], ["Al", 0.0729, 0.8255, 0.7708], ["O", 0.5699, 0.2355, 0.913], ["O", 0.1464, 0.6371, 0.698], ["Mg", 0.6526, 0.2942, 0.7327], ["Mg", 0.4982, 0.6642, 0.6786], ["Mg", 0.3661, 0.3357, 0.6812], ["Mg", 0.7988, 0.8407, 0.6847], ["Al", 0.3626, 0.3634, 0.8806], ["O", 0.8686, 0.5088, 0.7014], ["O", 0.7392, 0.7163, 0.907], ["O", 0.187, 0.6761, 0.8641], ["O", 0.045, 0.2064, 0.9176], ["Al", 0.1678, 0.1768, 0.941], ["O", 0.9939, 0.3504, 0.8611], ["O", 0.0222, 0.5168, 0.9625], ["O", 0.0914, 0.0726, 0.8159], ["Al", 0.0397, 0.099, 0.8888], ["O", 0.8652, 0.206, 0.8056], ["O", 0.5598, 0.9438, 0.7576], ["Mg", 0.4705, 0.9736, 0.8532]]}, "structure_after_r2scan": {"lattice_angstrom": [[9.228, 5.328, 0.0], [-9.228, 5.328, 0.0], [0.0, 0.0, 44.433]], "sites_fractional": [["Si", 0.0004, 0.4925, 0.6148], ["Si", 0.1613, 0.824, 0.6164], ["Si", 0.9949, 0.9951, 0.6188], ["Si", 0.164, 0.3287, 0.6173], ["Si", 0.3301, 0.66, 0.6166], ["Si", 0.331, 0.1642, 0.6171], ["Si", 0.5002, 0.4955, 0.6171], ["Si", 0.6633, 0.8264, 0.6176], ["Si", 0.495, 0.9932, 0.6165], ["Si", 0.6636, 0.3275, 0.616], ["Si", 0.8349, 0.6619, 0.6172], ["Si", 0.8288, 0.162, 0.6164], ["C", 0.1653, 0.6618, 0.6018], ["C", 0.3286, 0.9942, 0.6034], ["C", 0.1623, 0.1614, 0.6035], ["C", 0.3323, 0.4949, 0.6029], ["C", 0.4971, 0.8278, 0.6031], ["C", 0.4983, 0.3291, 0.6026], ["C", 0.6675, 0.662, 0.6031], ["C", 0.8302, 0.9954, 0.6038], ["C", 0.6625, 0.1608, 0.6022], ["C", 0.8323, 0.4947, 0.6028], ["C", 0.9979, 0.8304, 0.6033], ["C", 0.9973, 0.326, 0.6022], ["Si", 0.1669, 0.6665, 0.5598], ["Si", 0.3322, 0.999, 0.5605], ["Si", 0.1653, 0.1657, 0.5607], ["Si", 0.3332, 0.4991, 0.5604], ["Si", 0.4995, 0.8324, 0.5605], ["Si", 0.4995, 0.3329, 0.5602], ["Si", 0.6671, 0.666, 0.5606], ["Si", 0.8332, 0.9994, 0.5607], ["Si", 0.6659, 0.1657, 0.56], ["Si", 0.8329, 0.4995, 0.5602], ["Si", 0.9995, 0.8335, 0.5605], ["Si", 0.9996, 0.3319, 0.56], ["C", 0.1667, 0.5, 0.546], ["C", 0.3333, 0.8333, 0.546], ["C", 0.1667, 1.0, 0.546], ["C", 0.3333, 0.3333, 0.546], ["C", 0.5, 0.6667, 0.546], ["C", 0.5, 0.1667, 0.546], ["C", 0.6667, 0.5, 0.546], ["C", 0.8333, 0.8333, 0.546], ["C", 0.6667, 1.0, 0.546], ["C", 0.8333, 0.3333, 0.546], ["C", 0.0, 0.6667, 0.546], ["C", 0.0, 0.1667, 0.546], ["Si", 0.1667, 0.5, 0.5034], ["Si", 0.3333, 0.8333, 0.5034], ["Si", 0.1667, 1.0, 0.5034], ["Si", 0.3333, 0.3333, 0.5034], ["Si", 0.5, 0.6667, 0.5034], ["Si", 0.5, 0.1667, 0.5034], ["Si", 0.6667, 0.5, 0.5034], ["Si", 0.8333, 0.8333, 0.5034], ["Si", 0.6667, 1.0, 0.5034], ["Si", 0.8333, 0.3333, 0.5034], ["Si", 0.0, 0.6667, 0.5034], ["Si", 0.0, 0.1667, 0.5034], ["C", 0.1667, 0.6667, 0.4892], ["C", 0.3333, 0.0, 0.4892], ["C", 0.1667, 0.1667, 0.4892], ["C", 0.3333, 0.5, 0.4892], ["C", 0.5, 0.8333, 0.4892], ["C", 0.5, 0.3333, 0.4892], ["C", 0.6667, 0.6667, 0.4892], ["C", 0.8333, 0.0, 0.4892], ["C", 0.6667, 0.1667, 0.4892], ["C", 0.8333, 0.5, 0.4892], ["C", 0.0, 0.8333, 0.4892], ["C", 0.0, 0.3333, 0.4892], ["Si", 0.1667, 0.6667, 0.4467], ["Si", 0.3333, 0.0, 0.4467], ["Si", 0.1667, 0.1667, 0.4467], ["Si", 0.3333, 0.5, 0.4467], ["Si", 0.5, 0.8333, 0.4467], ["Si", 0.5, 0.3333, 0.4467], ["Si", 0.6667, 0.6667, 0.4467], ["Si", 0.8333, 0.0, 0.4467], ["Si", 0.6667, 0.1667, 0.4467], ["Si", 0.8333, 0.5, 0.4467], ["Si", 0.0, 0.8333, 0.4467], ["Si", 0.0, 0.3333, 0.4467], ["C", 1.0, 0.5, 0.4327], ["C", 0.1667, 0.8333, 0.4327], ["C", 0.0, 0.0, 0.4327], ["C", 0.1667, 0.3333, 0.4327], ["C", 0.3333, 0.6667, 0.4327], ["C", 0.3333, 0.1667, 0.4327], ["C", 0.5, 0.5, 0.4327], ["C", 0.6667, 0.8333, 0.4327], ["C", 0.5, 1.0, 0.4327], ["C", 0.6667, 0.3333, 0.4327], ["C", 0.8333, 0.6667, 0.4327], ["C", 0.8333, 0.1667, 0.4327], ["Si", 1.0, 0.5, 0.3901], ["Si", 0.1667, 0.8333, 0.3901], ["Si", 0.0, 0.0, 0.3901], ["Si", 0.1667, 0.3333, 0.3901], ["Si", 0.3333, 0.6667, 0.3901], ["Si", 0.3333, 0.1667, 0.3901], ["Si", 0.5, 0.5, 0.3901], ["Si", 0.6667, 0.8333, 0.3901], ["Si", 0.5, 1.0, 0.3901], ["Si", 0.6667, 0.3333, 0.3901], ["Si", 0.8333, 0.6667, 0.3901], ["Si", 0.8333, 0.1667, 0.3901], ["C", 0.1667, 0.6667, 0.3759], ["C", 0.3333, 0.0, 0.3759], ["C", 0.1667, 0.1667, 0.3759], ["C", 0.3333, 0.5, 0.3759], ["C", 0.5, 0.8333, 0.3759], ["C", 0.5, 0.3333, 0.3759], ["C", 0.6667, 0.6667, 0.3759], ["C", 0.8333, 0.0, 0.3759], ["C", 0.6667, 0.1667, 0.3759], ["C", 0.8333, 0.5, 0.3759], ["C", 0.0, 0.8333, 0.3759], ["C", 0.0, 0.3333, 0.3759], ["H", 0.1667, 0.6667, 0.3518], ["H", 0.3333, 0.0, 0.3518], ["H", 0.1667, 0.1667, 0.3518], ["H", 0.3333, 0.5, 0.3518], ["H", 0.5, 0.8333, 0.3518], ["H", 0.5, 0.3333, 0.3518], ["H", 0.6667, 0.6667, 0.3518], ["H", 0.8333, 0.0, 0.3518], ["H", 0.6667, 0.1667, 0.3518], ["H", 0.8333, 0.5, 0.3518], ["H", 0.0, 0.8333, 0.3518], ["H", 0.0, 0.3333, 0.3518], ["Si", 0.003, 0.5036, 0.9992], ["Si", 0.1644, 0.8325, 0.9992], ["Si", 0.0036, 0.003, 0.0004], ["Si", 0.1678, 0.3345, 0.0013], ["Si", 0.3329, 0.6718, 0.0018], ["Si", 0.33, 0.168, 1.0], ["Si", 0.5057, 0.5058, 0.0], ["Si", 0.667, 0.8369, 0.9993], ["Si", 0.5083, 0.0093, 0.9984], ["Si", 0.6686, 0.3368, 0.0007], ["Si", 0.8373, 0.6767, 0.9979], ["Si", 0.8342, 0.1744, 0.0], ["C", 0.1662, 0.6694, 0.0148], ["C", 0.3349, 0.0012, 0.0119], ["C", 0.1668, 0.1686, 0.0153], ["C", 0.3366, 0.5041, 0.0136], ["C", 0.5022, 0.839, 0.0136], ["C", 0.4998, 0.3358, 0.0137], ["C", 0.6699, 0.6715, 0.0137], ["C", 0.8347, 0.0038, 0.0125], ["C", 0.668, 0.171, 0.0152], ["C", 0.8359, 0.5063, 0.0124], ["C", 0.0022, 0.8365, 0.0142], ["C", 0.0025, 0.3376, 0.0143], ["Si", 0.1661, 0.6673, 0.0568], ["Si", 0.3337, 0.9999, 0.0557], ["Si", 0.1664, 0.1668, 0.0571], ["Si", 0.3342, 0.5008, 0.0565], ["Si", 0.5007, 0.8352, 0.0564], ["Si", 0.4997, 0.3339, 0.0564], ["Si", 0.6676, 0.6677, 0.0563], ["Si", 0.8335, 0.0008, 0.0559], ["Si", 0.6665, 0.1671, 0.0569], ["Si", 0.8342, 0.5019, 0.0558], ["Si", 0.0002, 0.8335, 0.0565], ["Si", 0.0002, 0.3343, 0.0566], ["C", 0.1667, 0.5, 0.0707], ["C", 0.3333, 0.8333, 0.0707], ["C", 0.1667, 1.0, 0.0707], ["C", 0.3333, 0.3333, 0.0707], ["C", 0.5, 0.6667, 0.0707], ["C", 0.5, 0.1667, 0.0707], ["C", 0.6667, 0.5, 0.0707], ["C", 0.8333, 0.8333, 0.0707], ["C", 0.6667, 1.0, 0.0707], ["C", 0.8333, 0.3333, 0.0707], ["C", 0.0, 0.6667, 0.0707], ["C", 0.0, 0.1667, 0.0707], ["Si", 0.1667, 0.5, 0.1133], ["Si", 0.3333, 0.8333, 0.1133], ["Si", 0.1667, 1.0, 0.1133], ["Si", 0.3333, 0.3333, 0.1133], ["Si", 0.5, 0.6667, 0.1133], ["Si", 0.5, 0.1667, 0.1133], ["Si", 0.6667, 0.5, 0.1133], ["Si", 0.8333, 0.8333, 0.1133], ["Si", 0.6667, 1.0, 0.1133], ["Si", 0.8333, 0.3333, 0.1133], ["Si", 0.0, 0.6667, 0.1133], ["Si", 0.0, 0.1667, 0.1133], ["C", 0.1667, 0.6667, 0.1275], ["C", 0.3333, 0.0, 0.1275], ["C", 0.1667, 0.1667, 0.1275], ["C", 0.3333, 0.5, 0.1275], ["C", 0.5, 0.8333, 0.1275], ["C", 0.5, 0.3333, 0.1275], ["C", 0.6667, 0.6667, 0.1275], ["C", 0.8333, 0.0, 0.1275], ["C", 0.6667, 0.1667, 0.1275], ["C", 0.8333, 0.5, 0.1275], ["C", 0.0, 0.8333, 0.1275], ["C", 0.0, 0.3333, 0.1275], ["Si", 0.1667, 0.6667, 0.17], ["Si", 0.3333, 0.0, 0.17], ["Si", 0.1667, 0.1667, 0.17], ["Si", 0.3333, 0.5, 0.17], ["Si", 0.5, 0.8333, 0.17], ["Si", 0.5, 0.3333, 0.17], ["Si", 0.6667, 0.6667, 0.17], ["Si", 0.8333, 0.0, 0.17], ["Si", 0.6667, 0.1667, 0.17], ["Si", 0.8333, 0.5, 0.17], ["Si", 0.0, 0.8333, 0.17], ["Si", 0.0, 0.3333, 0.17], ["C", 1.0, 0.5, 0.184], ["C", 0.1667, 0.8333, 0.184], ["C", 0.0, 0.0, 0.184], ["C", 0.1667, 0.3333, 0.184], ["C", 0.3333, 0.6667, 0.184], ["C", 0.3333, 0.1667, 0.184], ["C", 0.5, 0.5, 0.184], ["C", 0.6667, 0.8333, 0.184], ["C", 0.5, 1.0, 0.184], ["C", 0.6667, 0.3333, 0.184], ["C", 0.8333, 0.6667, 0.184], ["C", 0.8333, 0.1667, 0.184], ["Si", 1.0, 0.5, 0.2267], ["Si", 0.1667, 0.8333, 0.2267], ["Si", 0.0, 0.0, 0.2267], ["Si", 0.1667, 0.3333, 0.2267], ["Si", 0.3333, 0.6667, 0.2267], ["Si", 0.3333, 0.1667, 0.2267], ["Si", 0.5, 0.5, 0.2267], ["Si", 0.6667, 0.8333, 0.2267], ["Si", 0.5, 1.0, 0.2267], ["Si", 0.6667, 0.3333, 0.2267], ["Si", 0.8333, 0.6667, 0.2267], ["Si", 0.8333, 0.1667, 0.2267], ["C", 0.1667, 0.6667, 0.2409], ["C", 0.3333, 0.0, 0.2409], ["C", 0.1667, 0.1667, 0.2409], ["C", 0.3333, 0.5, 0.2409], ["C", 0.5, 0.8333, 0.2409], ["C", 0.5, 0.3333, 0.2409], ["C", 0.6667, 0.6667, 0.2409], ["C", 0.8333, 0.0, 0.2409], ["C", 0.6667, 0.1667, 0.2409], ["C", 0.8333, 0.5, 0.2409], ["C", 0.0, 0.8333, 0.2409], ["C", 0.0, 0.3333, 0.2409], ["H", 0.1667, 0.6667, 0.2649], ["H", 0.3333, 0.0, 0.2649], ["H", 0.1667, 0.1667, 0.2649], ["H", 0.3333, 0.5, 0.2649], ["H", 0.5, 0.8333, 0.2649], ["H", 0.5, 0.3333, 0.2649], ["H", 0.6667, 0.6667, 0.2649], ["H", 0.8333, 0.0, 0.2649], ["H", 0.6667, 0.1667, 0.2649], ["H", 0.8333, 0.5, 0.2649], ["H", 0.0, 0.8333, 0.2649], ["H", 0.0, 0.3333, 0.2649], ["Al", 0.2046, 0.6468, 0.7873], ["Al", 0.5634, 0.3892, 0.7949], ["O", 0.7029, 0.3552, 0.807], ["O", 0.5072, 0.4941, 0.654], ["O", 0.8008, 0.4805, 0.8743], ["O", 0.8852, 0.379, 0.7572], ["O", 0.869, 0.0431, 0.8692], ["O", 0.3661, 0.2717, 0.7982], ["O", 0.5357, 0.0238, 0.961], ["O", 0.7351, 0.86, 0.8141], ["Al", 0.7647, 0.7112, 0.8159], ["Al", 0.6803, 0.1993, 0.9409], ["O", 0.4215, 0.4932, 0.7526], ["Mg", 0.4894, 0.3121, 0.9411], ["O", 0.6492, 0.1346, 0.707], ["O", 0.3187, 0.4958, 0.7011], ["Al", 0.633, 0.6811, 0.9391], ["O", 0.3239, 0.6769, 0.9649], ["O", 0.6625, 0.3172, 0.6532], ["O", 0.8245, 0.7406, 0.8534], ["Mg", 0.379, 0.649, 0.7374], ["Al", 0.0165, 0.3502, 0.7835], ["O", 0.0272, 0.0034, 0.9636], ["O", 0.4788, 0.3096, 0.8621], ["O", 0.2644, 0.9598, 0.7056], ["O", 0.1592, 0.3345, 0.6544], ["O", 0.5908, 0.555, 0.8098], ["Al", 0.5737, 0.5083, 0.7327], ["O", 0.1809, 0.5281, 0.9167], ["O", 0.6582, 0.8124, 0.6537], ["O", 0.3395, 0.3307, 0.9185], ["Al", 0.7047, 0.197, 0.8157], ["O", 0.0184, 0.4957, 0.6515], ["O", 0.5371, 0.3612, 0.7084], ["O", 0.5043, 0.8179, 0.8687], ["O", 0.498, 0.0006, 0.6537], ["O", 0.2912, 0.9718, 0.8612], ["Al", 0.8419, 0.6564, 0.8855], ["O", 0.3841, 0.6861, 0.7926], ["O", 0.8527, 0.6547, 0.6547], ["Mg", 0.4796, 0.8383, 0.9396], ["Mg", 0.9992, 0.339, 0.9355], ["O", 0.1696, 0.5299, 0.7543], ["O", 0.1054, 0.0044, 0.9123], ["O", 0.1742, 0.4033, 0.8112], ["O", 0.1034, 0.2552, 0.7633], ["Mg", 0.9039, 0.0456, 0.8218], ["O", 0.6807, 0.1798, 0.8569], ["O", 0.6506, 0.8254, 0.9622], ["Al", 0.1951, 0.8192, 0.8846], ["O", 0.9028, 0.7128, 0.7932], ["O", 0.0168, 0.7391, 0.9046], ["O", 0.4502, 0.1328, 0.7538], ["Al", 0.9976, 0.6239, 0.6739], ["O", 0.0066, 0.6566, 0.7502], ["Mg", 0.6898, 0.4932, 0.6795], ["Mg", 0.2787, 0.128, 0.8393], ["O", 0.8015, 0.9887, 0.7089], ["Mg", 0.1706, 0.9961, 0.6727], ["Al", 0.0149, 0.8488, 0.9394], ["Al", 0.1614, 0.3745, 0.8496], ["O", 0.1721, 0.3275, 0.9645], ["O", 0.3298, 0.4979, 0.8672], ["Al", 0.8695, 0.5263, 0.7773], ["O", 0.5342, 0.0294, 0.8095], ["O", 0.6593, 0.6505, 0.7062], ["O", 0.8432, 0.7095, 0.961], ["Al", 0.2923, 0.0915, 0.7314], ["Mg", 0.3232, 0.4936, 0.9391], ["O", 0.3222, 0.6501, 0.6537], ["Mg", 0.9919, 0.5226, 0.8499], ["Mg", 0.6919, 0.8165, 0.8703], ["O", 0.8134, 0.1637, 0.6536], ["O", 0.6586, 0.3274, 0.9642], ["Mg", 0.3253, 0.8312, 0.6843], ["O", 0.0229, 0.5353, 0.8037], ["O", 0.4774, 0.8043, 0.7064], ["Al", 0.6523, 0.1577, 0.6685], ["Al", 0.1764, 0.1599, 0.7834], ["O", 0.0496, 0.3552, 0.7074], ["O", 0.9896, 0.9885, 0.6568], ["Mg", 0.9426, 0.1634, 0.6864], ["Al", 0.3373, 0.6606, 0.8869], ["Al", 0.4354, 0.984, 0.7735], ["O", 0.1408, 0.8065, 0.9615], ["O", 0.3237, 0.1665, 0.6535], ["Al", 0.8418, 0.1975, 0.877], ["O", 0.1492, 0.0066, 0.7601], ["O", 0.4777, 0.6691, 0.9181], ["Al", 0.0111, 0.5091, 0.7272], ["O", 0.1854, 0.2236, 0.8644], ["O", 0.3164, 0.1716, 0.9634], ["Mg", 0.3837, 0.5018, 0.797], ["O", 0.8111, 0.2429, 0.9117], ["O", 0.3035, 0.8014, 0.9141], ["O", 0.5193, 0.5146, 0.9619], ["O", 0.2484, 0.8355, 0.7812], ["Al", 0.1717, 0.4902, 0.6768], ["O", 0.6741, 0.4644, 0.7603], ["O", 0.8283, 0.1974, 0.9643], ["O", 0.1471, 0.8076, 0.6541], ["Al", 0.2015, 0.3549, 0.7297], ["Al", 0.1722, 0.6595, 0.941], ["Mg", 0.5721, 0.8544, 0.7964], ["Al", 0.6328, 0.9663, 0.72], ["Al", 0.6349, 0.3089, 0.8775], ["O", 0.2371, 0.2125, 0.7156], ["Al", 0.072, 0.819, 0.7709], ["O", 0.5684, 0.2293, 0.9127], ["O", 0.1457, 0.6322, 0.6979], ["Mg", 0.6528, 0.2889, 0.7326], ["Mg", 0.4976, 0.6602, 0.6784], ["Mg", 0.3662, 0.3314, 0.681], ["Mg", 0.7982, 0.8356, 0.6843], ["Al", 0.3623, 0.3571, 0.8803], ["O", 0.8684, 0.5039, 0.7012], ["O", 0.7382, 0.7098, 0.9071], ["O", 0.1873, 0.671, 0.8639], ["O", 0.0438, 0.201, 0.9174], ["Al", 0.1668, 0.1723, 0.9408], ["O", 0.9934, 0.3446, 0.861], ["O", 0.0216, 0.5122, 0.9623], ["O", 0.0905, 0.0652, 0.8155], ["Al", 0.0395, 0.0937, 0.8887], ["O", 0.8642, 0.1981, 0.8051], ["O", 0.5611, 0.9382, 0.7576], ["Mg", 0.4707, 0.9683, 0.8532]]}, "definitions": "The barrier for holes is the channel's valence edge less the insulator's, and that for electrons is the insulator's conduction edge less the channel's. By our own rule, the glass's valence edge passes over one filled level for every 20 anions, which in oxides usually puts it 0.2 to 0.7 eV under the highest, and with nitrogen can put it further. Its conduction edge passes over up to as many empty levels that are spread over fewer than ten atoms.", "run_times": ["r²SCAN and HSE06 on the channel's crystal (8 atoms): 8 s on 16 vCPUs (Intel Xeon).", "melt, quench and vibrations of the glass with PET-MAD, 6 runs (131 atoms): 1,795 to 3,274 s each on 4 vCPUs (AMD EPYC, Intel Xeon).", "r²SCAN relaxation of the glass in the DFT code, 6 runs (131 atoms): 74 to 202 s each on 16 vCPUs (AMD EPYC, Intel Xeon).", "levels of the glass in the DFT code, once with HSE06 and twice with dielectric-dependent PBE0, 6 runs (131 atoms): 227 to 406 s each on 16 vCPUs (AMD EPYC).", "melt and quench of the insulator on the channel with PET-MAD, 10 runs (295 atoms): 1,283 to 3,358 s each on 16 vCPUs (AMD EPYC).", "r²SCAN relaxation of the stack in the DFT code, 10 runs (391 atoms): 166 to 356 s each on 16 vCPUs (Intel Xeon)."]}